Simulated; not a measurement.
{"property": "core-level binding energies and their shifts (XPS)", "surface": "amorphous HfO₂ with 6.7 F per nm²", "species": "ZnEt2 (diethylzinc), adsorbed whole. Its Zn is bonded to 1 Hf of the surface; 1 of its C is bonded to 1 Hf of the surface; 1 of its H is bonded to 1 Hf of the surface. Within the slab 1 Hf–F bond opened.", "structure_from": "r²SCAN+rVV10 in our DFT code relaxed it, after a search with a learned potential. It's the lowest structure found in which the adsorbate stays whole, and its reactions, which may lead lower, weren't searched for. In that functional it lies at -1.22 eV from the clean slab and the free adsorbate.", "series": ["Core levels after adsorption of ZnEt2 on amorphous HfO₂, changing how the surface is ended"], "slab": "The slab was cut from a glass that the learned potential PET-MAD-S 1.6 quenched from the melt, and that r²SCAN+rVV10 relaxed to zero stress. Its lower part is held, and carries three split water molecules. That potential placed the water, and annealed the slab, and r²SCAN+rVV10 then chose among several forms. The top's F atoms took the places of the hydroxyls from four split water molecules. Here its cell has 55 O, 28 Hf, 8 F, 16 H, Zn and 4 C in all, on 1.19 nm², which makes 0.84 of the added species per nm². This is one patch of 1.2 nm² of one glass, whose sites differ from each other and from other patches'. The clean face is metastable, as a rearranged form of a slab of 97 atoms lies about 0.3 eV lower in r²SCAN+rVV10.", "definition": "A binding energy is the energy that takes one electron out of that atom's core shell, with the other electrons relaxed and the nuclei held, as in the main line of an X-ray photoelectron spectrum (XPS). It counts from the clean face's vacuum level, with the substrate's own lines held where they are on the clean face, as spectra are aligned in practice. A measured spectrum counts from the sample's Fermi level, and so lies several eV lower, so it's the distances between the lines here, the substrate's included, that compare with one. A shift is this line less the other, so that a positive one is a higher binding energy. Its initial-state part is the change in the depth of the shell's Kohn–Sham level without a hole, and its final-state part is the rest, which is negative where the hole is better screened. Satellites, multiplets and vibrations are left out.", "method": "Plane-wave PAW DFT in VASP 6.6.1, in r²SCAN, HSE06 and PBEsol, all on that one structure, with a cutoff of 450 eV, real-space projectors, Gaussian smearing of 0.05 eV, the Γ point, and the Coulomb kernel cut off across the vacuum. The PAW files are O, Hf_sv_GW, F, H, Zn and C. Each energy is the difference of two self-consistent total energies, with and without the hole (ΔSCF). The hole is spherical and has no spin, and the rest of the core is frozen. The runs have no spin. The electron leaves the slab. Our own classical correction turns the thin slab, with a hole in every cell, into a thick solid with one hole. It treats the hole as a charge in a layered dielectric (after Komsa and Pasquarello, Phys. Rev. Lett. 110, 095505, 2013), whose permittivity is the slab's own answer to a field in r²SCAN. With a hole the bands' fillings are held, with few or no empty bands, so VASP's warnings of too few bands and of their order are expected. The energy is minimised until a step gains under 3 meV, or for at most 16 steps (twice, if those still gain over 30), in PBEsol from the ground state's orbitals, and then in each other functional from the last one's. That aims at the state which grows out of the ground state, though where the hole pulls an empty level down, electrons can drift into it. Charges are Bader's, from critic2, and count the hole's own. They're only a rough guide to a shift, since a hole makes its atom's basin swell, and the border between two atoms of one element moves easily. So a species' gain of Bader electrons overstates what the hole draws from the slab, most of all where its atom is bonded to the surface. A bond here is a distance within about 0.4 Å of the sum of two covalent radii.", "scale": "The calculation gives only differences, so each functional is made to match one measured line of each element, which no shift depends on: Zn 2p3/2 at 1021.8 eV from the Fermi level in zinc (as given by the X-Ray Data Booklet), with HSE06 made to match r²SCAN on ZnMe2 gas instead; C 1s at 290.84 eV in CH4 gas (as given by Wang and Chong, 2025); Hf 4f7/2 at 14.2 eV from the Fermi level in hafnium (as given by the X-Ray Data Booklet), with HSE06 made to match r²SCAN on HfCl4 gas instead; F 1s at 694.31 eV in HF gas (as given by Beach, 1985); O 1s at 539.9 eV in H2O gas (as given by Ozaki et al., 2016). ", "known_errors": "Our lab check was on OH, water and small molecules on oxides, half of them on TiO₂. r²SCAN missed 14 measured shifts between two lines of one element in one sample by 0.30 eV on average, or 11% of their mean size (HSE06 by 0.31 eV and PBEsol by 0.29 eV), and by 1.1 at most, and had the right sign in 14 of the 14 of 0.2 eV or more. It missed 4 distances between lines of unlike elements by 0.34 eV on average, or 0.16% (HSE06 by 0.26 eV and PBEsol by 0.53 eV), and by 0.5 at most. That met our own marks. It had no case like this one, with such a species on this sort of substrate, so these values' errors may be larger. A transition metal's own line in a compound is less sure: r²SCAN missed 6 measured shifts of Ti, Cr, Fe and Co between gases by 0.45 eV on average, or 18% (HSE06 by 0.30 eV). The scale of Zn and Hf is set in a metallic crystal, and carries over to other materials less well. On such scales r²SCAN's binding energies of gases were off from measurements by -0.1 to +0.1 eV for Sn, -1.2 to -0.3 eV for Ti, -1.1 to -0.3 eV for Cr, +0.3 to +0.4 eV for Fe and +0.2 to +0.9 eV for Co (at most 0.3%), and no other element was tested. A distance between such a line and another element's has that error too, and shifts between like compounds should be surer. On the molecules by which we chose the PAW files, r²SCAN's shifts differed on average from those of all-electron PySCF, whose whole core relaxes, by 0.14 eV for Zn (6%; 3 molecules; 0.29 eV in the final-state part alone), 0.05 eV for C (1%; 10 molecules; 0.03 eV in the final-state part alone), 0.04 eV for Hf (2%; 3 molecules; 0.25 eV in the final-state part alone), 0.03 eV for F (3%; 8 molecules; 0.01 eV in the final-state part alone) and 0.03 eV for O (2%; 8 molecules; 0.05 eV in the final-state part alone). In tests on a few insulators and semiconductors, a line moved by 0.03 eV on average and 0.16 at most with the holes twice as far apart, at the same coverage (21 holes, in PBEsol); by 0.03 eV on average and 0.10 at most with a thicker slab (9 holes, in PBEsol); by 0.01 eV on average and 0.08 at most with a finer k-mesh (15 holes, in PBEsol); by 0.03 eV on average and 0.13 at most with a cutoff of 600 eV and exact projectors (9 holes, in r²SCAN). Between our thin slabs of one compound, the distance of the substrate's own lines from each other varies by up to about 0.4 eV (0.7 in SrTiO₃). No shift of a surface species from a free molecule was checked against measurements, and such a one also has the error of the face's vacuum level. The lines are for this coverage, and include the field of the species in the other cells. In three PBEsol tests outside metals, a quarter of the coverage moved a line by 0.14 to 0.37 eV, or 14 to 27% of the species' change to the vacuum level. A line also depends on its structure: bonds 0.02 Å shorter moved one molecule's Hf 4f by 0.22 eV.", "substrate": {"about": "Its own lines are of a hole on one atom near the clean slab's middle, which is only 7 Å under its outermost atoms, moved by their initial-state shifts to the mean of that element's atoms there.", "binding_energy_eV": {"Hf 4f7/2": {"r²SCAN": 21.88, "HSE06": 21.89, "PBEsol": 21.55}, "O 1s": {"r²SCAN": 535.63, "HSE06": 535.63, "PBEsol": 535.78}}, "standard_deviation_of_those_atoms'_levels_in_r²SCAN_eV": {"Hf": 0.26, "O": 0.31}, "electronic_permittivity_in_the_slab's_middle_in_r²SCAN": 4.3, "change_of_the_vacuum_level_from_the_clean_face's_in_r²SCAN_eV": -0.25}, "lines": [{"line": "Zn 2p3/2", "atom": "Zn1", "which_is": "Zn in ZnEt2, bonded to 2 C, and to Hf of the surface", "atoms_like_it_with_itself": 1, "bond_lengths_ang": {"C": [1.95, 2.0], "surface Hf": [2.94]}, "height_over_the_clean_face's_outermost_heavy_atom_ang": -0.9, "binding_energy_eV": {"r²SCAN": 1027.7, "HSE06": 1027.72, "PBEsol": 1027.57}, "shifts": [{"from": "free ZnEt2's Zn bonded to 2 C", "eV": {"r²SCAN": -0.72, "HSE06": -0.69, "PBEsol": -0.8}, "initial-state_part_in_r²SCAN_eV": 0.52, "final-state_part_in_r²SCAN_eV": -1.24}], "in_r²SCAN": {"bader_charge_without_and_with_the_hole_e": [0.89, 1.42], "species'_gain_of_bader_electrons_with_the_hole": 0.19, "correction_for_the_hole's_images_already_included_eV": 2.73}}, {"line": "C 1s", "atom": "C2", "which_is": "C in ZnEt2, bonded to 2 H, C and Zn, and to Hf of the surface", "atoms_like_it_with_itself": 1, "bond_lengths_ang": {"H": [1.1, 1.1], "C": [1.53], "Zn": [2.0], "surface Hf": [2.59]}, "height_over_the_clean_face's_outermost_heavy_atom_ang": -0.1, "binding_energy_eV": {"r²SCAN": 289.49, "HSE06": 289.56, "PBEsol": 289.63}, "shifts": [{"from": "free ZnEt2's C bonded to 2 H, C and Zn", "eV": {"r²SCAN": 0.03, "HSE06": 0.09, "PBEsol": 0.01}, "initial-state_part_in_r²SCAN_eV": 1.27, "final-state_part_in_r²SCAN_eV": -1.24}], "in_r²SCAN": {"bader_charge_without_and_with_the_hole_e": [-0.49, -1.22], "species'_gain_of_bader_electrons_with_the_hole": 0.2, "correction_for_the_hole's_images_already_included_eV": 2.84}}, {"line": "C 1s", "atom": "C3", "which_is": "C in ZnEt2, bonded to 2 H, C and Zn", "atoms_like_it_with_itself": 1, "bond_lengths_ang": {"H": [1.1, 1.1], "C": [1.53], "Zn": [1.95]}, "height_over_the_clean_face's_outermost_heavy_atom_ang": -0.7, "binding_energy_eV": {"r²SCAN": 289.2, "HSE06": 289.21, "PBEsol": 289.31}, "shifts": [{"from": "free ZnEt2's C bonded to 2 H, C and Zn", "eV": {"r²SCAN": -0.26, "HSE06": -0.26, "PBEsol": -0.3}, "initial-state_part_in_r²SCAN_eV": 0.94, "final-state_part_in_r²SCAN_eV": -1.2}], "in_r²SCAN": {"bader_charge_without_and_with_the_hole_e": [-0.33, -1.16], "species'_gain_of_bader_electrons_with_the_hole": 0.15, "correction_for_the_hole's_images_already_included_eV": 2.76}}, {"line": "C 1s", "atom": "C4", "which_is": "C in ZnEt2, bonded to 3 H and C", "atoms_like_it_with_itself": 2, "bond_lengths_ang": {"H": [1.09, 1.09, 1.09], "C": [1.53]}, "height_over_the_clean_face's_outermost_heavy_atom_ang": 0.6, "binding_energy_eV": {"r²SCAN": 289.95, "HSE06": 289.98, "PBEsol": 289.97}, "shifts": [{"from": "free ZnEt2's C bonded to 3 H and C", "eV": {"r²SCAN": -0.42, "HSE06": -0.39, "PBEsol": -0.44}, "initial-state_part_in_r²SCAN_eV": 0.62, "final-state_part_in_r²SCAN_eV": -1.04}], "in_r²SCAN": {"bader_charge_without_and_with_the_hole_e": [0.03, -1.05], "species'_gain_of_bader_electrons_with_the_hole": 0.13, "range_of_the_like_atoms'_initial-state_shifts_from_this_one_eV": [0.0, 0.28], "correction_for_the_hole's_images_already_included_eV": 2.98}}, {"line": "Hf 4f7/2", "atom": "Hf5", "which_is": "surface Hf bonded to 3 O, 3 F and H, and to C and Zn of the species", "atoms_like_it_with_itself": 1, "bond_lengths_ang": {"O": [1.97, 2.04, 2.04], "F": [2.18, 2.22, 2.27], "H": [2.28], "species C": [2.59], "species Zn": [2.94]}, "height_over_the_clean_face's_outermost_heavy_atom_ang": -2.6, "binding_energy_eV": {"r²SCAN": 22.45, "HSE06": 22.49, "PBEsol": 22.08}, "shifts": [{"from": "the substrate's own line", "eV": {"r²SCAN": 0.57, "HSE06": 0.6, "PBEsol": 0.52}, "initial-state_part_in_r²SCAN_eV": 0.5, "final-state_part_in_r²SCAN_eV": 0.07}], "in_r²SCAN": {"bader_charge_without_and_with_the_hole_e": [2.64, 2.75], "correction_for_the_hole's_images_already_included_eV": 2.51}}, {"line": "F 1s", "atom": "F6", "which_is": "surface F bonded to Hf", "atoms_like_it_with_itself": 1, "bond_lengths_ang": {"Hf": [1.98]}, "height_over_the_clean_face's_outermost_heavy_atom_ang": -1.8, "binding_energy_eV": {"r²SCAN": 690.26, "HSE06": 690.2, "PBEsol": 690.21}, "in_r²SCAN": {"bader_charge_without_and_with_the_hole_e": [-0.75, -0.01], "correction_for_the_hole's_images_already_included_eV": 2.59}}], "agreement_of_the_functionals": {"shifts_whose_sign_they_agree_on": 4, "shifts_whose_sign_they_disagree_on": 0, "other_shifts_within_0.1_eV_of_zero_in_one_or_more": 1, "their_mean_span": "0.07 eV, or 18% of the shifts' mean size"}, "clean_face's_top_atoms'_binding_energies_in_r²SCAN_eV": ["F bonded to 2 Hf, 1.6 Å deep: 691.22", "Hf bonded to 5 O and F, 3.2 Å deep: 22.53", "F bonded to Hf, 0.0 Å deep: 690.53", "Hf bonded to 6 O and F, 3.5 Å deep: 22.35", "Hf bonded to 5 F and O, 1.8 Å deep: 23.44", "Hf bonded to 3 O and 4 F, 2.7 Å deep: 22.87", "Hf bonded to 4 O and 2 F, 3.4 Å deep: 22.77"], "structure": {"about": "In Å, with z along the outward normal. The atoms with lines are numbered, and the rest of the species and the slab's nearest atoms follow.", "cell_ang": [[11.045, 0.0, 0.0], [-0.301, 10.819, 0.0], [0.0, 0.0, 25.0]], "atoms": ["Zn1 0.00 0.00 0.00", "C2 -1.80 -0.26 0.83", "C3 1.93 0.12 0.22", "C4 -1.80 -1.62 1.55", "Hf5 -2.41 -0.12 -1.68", "F6 -0.01 -2.18 -0.82", "C 2.68 1.37 -0.23", "H 3.74 1.33 0.02", "H 2.58 1.48 -1.31", "H 2.27 2.28 0.22", "H 2.07 -0.02 1.30", "H 2.42 -0.77 -0.21", "H -0.81 -1.86 1.96", "H -2.51 -1.63 2.37", "H -2.06 -2.43 0.86", "H -2.83 -0.02 0.55", "H -1.63 0.55 1.56", "O -3.19 1.00 -3.11", "Hf 0.91 -1.64 -2.48", "O -2.52 -1.61 -3.07", "O -0.49 0.03 -2.37", "F -4.19 0.96 -0.79", "F -3.68 -1.76 -1.02", "F -1.79 1.91 -1.02", "O -9.72 2.97 -2.94", "O 2.92 -2.10 -2.34", "O 4.04 1.37 -3.46", "O 1.84 -0.01 -3.37", "Hf -7.73 3.34 -3.07", "O 1.25 -3.93 -2.79", "O -6.12 3.26 -1.84", "F -0.18 3.86 -0.73", "O 5.62 -0.58 -2.65", "Hf -5.07 1.55 -2.56", "F -2.71 3.57 0.94", "O 0.01 -2.16 -4.14", "Hf -4.44 -2.48 -2.90", "Hf 3.78 -0.71 -3.68", "Hf 0.43 1.38 -4.05", "O -8.52 5.04 -2.04", "F -1.46 5.43 -1.92"]}, "run_times": ["the ground state of a slab in VASP, in PBEsol and then r²SCAN and then HSE06, with its answer to a field (112 atoms): 1,686 s on 16 vCPUs (Intel Xeon).", "a core hole of a slab in VASP, in PBEsol and then r²SCAN and then HSE06, 6 runs (112 atoms): 1,362 to 1,550 s each on 16 vCPUs (AMD EPYC)."]}